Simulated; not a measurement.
{"formula": "PtHg2", "space_group": "P4/mmm", "property": "relaxed structure and ground state", "method": {"name": "vdW-DF3-opt2", "program": "VASP 6.6.1", "in_general": "The crystal is relaxed with density functional theory in VASP, a plane-wave PAW code, using vdW-DF3-opt2, a nonlocal van der Waals functional, with spin. DFT starts from a learned potential's guess (PET-MAD or PET-OMat) where that lies near the starting structure, and from the starting structure too where the guess goes far. A few collinear magnetic orders are tried wherever a moment survives, and the relaxation keeps the starting symmetry unless such an order lowers it. All this is at 0 K, for perfectly ordered crystals, without zero-point energy, spin–orbit coupling or a Hubbard U. VASP gives the energies, forces and stresses, and our own optimiser moves the atoms and the cell, with the stress corrected for the finite cutoff."}, "structure": {"cell": {"a": 4.765, "c": 2.963}, "sites": [["Pt", "1a", 0, 0, 0], ["Hg", "2e", 0, 0.5, 0.5]], "relaxed_in": "vdW-DF3-opt2", "starting_structure": "a measured one from the Crystallography Open Database", "before_relaxation": {"space_group": "P4/mmm", "cell": {"a": 4.687, "c": 2.913}, "sites": [["Pt", "1a", 0, 0, 0], ["Hg", "2e", 0, 0.5, 0.5]]}}, "values": {"volume_Å3_per_atom": 22.42, "density_g_per_cm3": 14.72, "formation_energy_eV_per_atom": -0.034, "band_gap_eV": 0.0, "magnetic_order": "none"}, "measured": ["Measured at an unlisted temperature: a = 4.687 Å and c = 2.913 Å (Monatshefte für Chemie 84, 211, 1953; COD 1523216). The relaxed volume is 5.1% larger."], "notes_on_the_results": {"notes": ["Relaxed PtHg₂: space group P4/mmm, 3 atoms in the primitive cell, 22.42 Å³ per atom, 14.72 g/cm³", "Neighbours: Pt has 8 Hg at 2.81 Å and 2 Pt at 2.96 Å. Hg has 4 Pt at 2.81 Å and 6 Hg (2 at 2.96 and 4 at 3.37 Å).", "Formation energy: −0.034 eV per atom, from fcc Pt (space group Fm-3m) and bcc Hg (space group Im-3m; vdW-DF3-opt2 puts this form 17 meV per atom lower than α-Hg).", "Magnetism: no moments. No lower state came from starting with parallel spins.", "Band gap (vdW-DF3-opt2): none, so it is a metal. The density of states at the Fermi level, averaged over about 0.1 eV, is 0.34 per eV per atom."]}, "run_times": {"this_calculation": ["VASP, vdW-DF3-opt2 single point, 3 runs (3 atoms, light settings): from 15 s (350 k-points) to 24 s (72 k-points, spin-polarised) on 16 vCPUs, summing to 60 s.", "The learned potential PET-OMat, finite-difference Hessian to precondition DFT's relaxation, 2 runs (3 atoms): 9 s each on 4 vCPUs (Intel Xeon).", "VASP, vdW-DF3-opt2 relaxation, 2 runs (3 atoms, 3 steps): 76 s (300 k-points) and 3.6 min (1,536 k-points) on 16 vCPUs.", "VASP, vdW-DF3-opt2 single point with band energies (3 atoms, 648 k-points, bands at 165 k-points): 43 s on 16 vCPUs (AMD EPYC).", "Together these used 1.8 vCPU-hours."]}}